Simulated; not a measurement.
{"series": "Knocking atoms off a monolayer of MoS₂, then modified (S replaced by 2 O: 4 in the cell, or 2.9 per nm²), along the normal", "what_changes": "the kicked atoms", "about": "These values are gathered from the members' own records, and the series may have further members that aren't given here. A pair of members is compared in the methods that have both. The methods disagree on it if two put it in opposite orders, each by more than any stated margin, and it's otherwise too close to tell if one is within that margin. Signs are counted likewise. A percentage is null where the mean size is within the margin. Agreement between methods doesn't show that they're right.", "quantities": [{"quantity": "the least kick that takes it off, in eV", "methods_and_checks": ["Molecular dynamics in r²SCAN in VASP, on few k-points, with each threshold found to within 3%. Where surfaces are compared, each has one site, chosen for its few bonds to the host, and beside a foreign atom if any is. It needn't be the easiest site. A group's atoms all get the same velocity, and the threshold for a recoil of just one of them could be quite different. A sample was searched again in other functionals. Three thresholds in r²SCAN were checked against electron-beam damage. A threshold's largest part is the energy to free an atom, which was checked by 24 elements' cohesive energies, without zero-point or spin–orbit terms. In r²SCAN those are a mean of 0.36 eV (6%) off, and the differences between elements 0.51 eV (25%), of which 94% have the right sign. The three thresholds meet the marks that were set beforehand, and those differences miss theirs, of 20%. Neither check has a surface of this sort, so it's unchecked."], "members": [{"member": "MoO from atom 42, with 4 bonds to O and S", "note": "MoO₃S leaves. Its own record lists doubts.", "r²SCAN": 8.96}, {"member": "MoO₄ from atom 42, with 6 bonds to Mo and S", "note": "MoO₅S leaves. Its own record lists doubts.", "r²SCAN": 7.83}, {"member": "O from atom 48, with 2 bonds to Mo and S", "note": "O₂S leaves. Its own record lists doubts.", "r²SCAN": 4.89}, {"member": "O from atom 51, with 1 bond to Mo", "note": "Its own record lists doubts.", "r²SCAN": 7.14}, {"member": "S from atom 38, with 4 bonds to Mo", "note": "Its own record lists doubts.", "r²SCAN": 7.56}, {"member": "S from atom 40, with 3 bonds to O", "note": "SO₂ leaves.", "r²SCAN": 4.37}, {"member": "SO from atom 40, with 2 bonds to O", "note": "SO₂ leaves. Its own record lists doubts.", "r²SCAN": 2.41}, {"member": "SO₂ from atom 40, with 2 bonds to Mo and O", "note": "Its own record lists doubts.", "r²SCAN": 2.52}]}, {"quantity": "the frozen removal energy, in eV", "methods_and_checks": ["In VASP, on few k-points. The energy to take the kicked atoms far away with every atom frozen, theirs and the slab's, as single points on the r²SCAN structure. The slab and the free atoms are each neutral, and each the lowest that a few starting spins led to. The other methods start from r²SCAN's electronic states, and only rVV10 has long-range dispersion. Nothing relaxes, so it's more than a desorption energy. It can't be measured."], "members": [{"member": "MoO from atom 42, with 4 bonds to O and S", "note": "Its own record lists doubts.", "r²SCAN": 9.83, "r²SCAN+rVV10": 10.15, "PBEsol": 10.26, "RPBE": 8.43, "HSE06": 9.88}, {"member": "MoO₄ from atom 42, with 6 bonds to Mo and S", "note": "Its own record lists doubts.", "r²SCAN": 10.03, "r²SCAN+rVV10": 10.59, "PBEsol": 10.37, "RPBE": 7.81, "HSE06": 9.79}, {"member": "O from atom 48, with 2 bonds to Mo and S", "note": "Its own record lists doubts.", "r²SCAN": 6.4, "r²SCAN+rVV10": 6.49, "PBEsol": 7.09, "RPBE": 5.98, "HSE06": 6.16}, {"member": "O from atom 51, with 1 bond to Mo", "note": "Its own record lists doubts.", "r²SCAN": 6.32, "r²SCAN+rVV10": 6.38, "PBEsol": 7.33, "RPBE": 6.4, "HSE06": 5.66}, {"member": "S from atom 38, with 4 bonds to Mo", "note": "Its own record lists doubts.", "r²SCAN": 5.78, "r²SCAN+rVV10": 6.0, "PBEsol": 6.38, "RPBE": 5.06, "HSE06": 5.76}, {"member": "S from atom 40, with 3 bonds to O", "r²SCAN": 9.07, "r²SCAN+rVV10": 9.23, "PBEsol": 10.03, "RPBE": 8.11, "HSE06": 9.63}, {"member": "SO from atom 40, with 2 bonds to O", "note": "Its own record lists doubts.", "r²SCAN": 3.53, "r²SCAN+rVV10": 3.75, "PBEsol": 3.66, "RPBE": 2.49, "HSE06": 4.2}, {"member": "SO₂ from atom 40, with 2 bonds to Mo and O", "note": "Its own record lists doubts.", "r²SCAN": 3.02, "r²SCAN+rVV10": 3.31, "PBEsol": 3.06, "RPBE": 1.85, "HSE06": 2.96}], "agreement": {"margin": 0.1, "all methods": {"on_each_member's_sign": {"agree": 8, "disagree": 0}, "on_each_pair's_order": {"agree": 24, "disagree": 3, "too_close_to_tell": 1}}, "r²SCAN+rVV10 against r²SCAN": {"on_each_member's_sign": {"agree": 8, "disagree": 0}, "on_each_pair's_order": {"agree": 27, "disagree": 0, "too_close_to_tell": 1}, "mean_difference": 0.24, "mean_absolute_difference_as_percent_of_the_mean_size": 3.6, "mean_absolute_difference_in_changes_between_members_as_percent_of_their_mean_size": 5.6}, "PBEsol against r²SCAN": {"on_each_member's_sign": {"agree": 8, "disagree": 0}, "on_each_pair's_order": {"agree": 27, "disagree": 0, "too_close_to_tell": 1}, "mean_difference": 0.525, "mean_absolute_difference_as_percent_of_the_mean_size": 7.8, "mean_absolute_difference_in_changes_between_members_as_percent_of_their_mean_size": 13.4}, "RPBE against r²SCAN": {"on_each_member's_sign": {"agree": 8, "disagree": 0}, "on_each_pair's_order": {"agree": 25, "disagree": 2, "too_close_to_tell": 1}, "mean_difference": -0.981, "mean_absolute_difference_as_percent_of_the_mean_size": 14.8, "mean_absolute_difference_in_changes_between_members_as_percent_of_their_mean_size": 24.8}, "HSE06 against r²SCAN": {"on_each_member's_sign": {"agree": 8, "disagree": 0}, "on_each_pair's_order": {"agree": 25, "disagree": 0, "too_close_to_tell": 3}, "mean_difference": 0.0075, "mean_absolute_difference_as_percent_of_the_mean_size": 4.6, "mean_absolute_difference_in_changes_between_members_as_percent_of_their_mean_size": 15.7}}}]}